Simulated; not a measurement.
{"formula": "CeB4O6(OH)2Cl", "space_group": "Cc", "property": "shifts of the vibrations at Γ with pressure", "method": {"name": "harmonic modes at Γ, from force constants by displacements in r²SCAN+U, in cells with 2% less and more volume, with the shape and atoms relaxed, in the same magnetic order", "program": "The DFT code, with our own scripts for the modes and their slopes", "known_error": "We haven't tested a magnet's slopes against measurement, but in 14 insulators without moments, half of 62 measured slopes, all under 10 cm⁻¹ per GPa, were met within 0.4."}, "notes": ["A Grüneisen parameter is −d ln ν/d ln V, and a slope is that times the frequency over the bulk modulus, both at zero pressure and 0 K.", "In our tests, two codes' Grüneisen parameters differed by up to 0.15 for lines above 170 cm⁻¹, and mostly by up to 0.4 for those from 90 to 150, and none under 90 was compared. For a line near 90 cm⁻¹ that pressure softens fast, they were −5.9 and −4.4.", "Polar modes are taken at their transverse frequencies.", "The cell's angles change too, so the axes' changes needn't add up to the volume's.", "The remaining notes are on the crystal's structure and ground state.", "In our tests on UO₂, CeO₂ and CeF₃, the gap in r²SCAN+U was about 1 to 3 eV too narrow (against the measured gaps in Chen and Kaltsoyannis, J. Phys. Chem. C 126, 11426, 2022; Lukens et al., Chemical Science, 2023; and Itoh et al., Journal of Luminescence, 2009).", "r²SCAN+U can choose the wrong magnetic order, or give one to a crystal that really has none."], "caution": "The crystal's structure or ground state is in some doubt; see the notes after the results.", "structure": {"cell": {"a": 6.514, "b": 11.227, "c": 9.753, "beta": 105.06}, "sites": [["Ce", "4a", 0, 0.2058, 0], ["H", "4a", 0.0647, -0.008, 0.1945], ["H", "4a", 0.198, 0.2072, 0.657], ["B", "4a", 0.1538, 0.0955, 0.3708], ["B", "4a", 0.3134, 0.4459, 0.9194], ["B", "4a", 0.3996, 0.2435, 0.8476], ["B", "4a", 0.4702, 0.0333, 0.9374], ["O", "4a", 0.0162, 0.0161, 0.4306], ["O", "4a", 0.1102, 0.0736, 0.2161], ["O", "4a", 0.1159, 0.2179, 0.3995], ["O", "4a", 0.1872, 0.4631, 0.4506], ["O", "4a", 0.2457, 0.3346, 0.8773], ["O", "4a", 0.3487, 0.2233, 0.6936], ["O", "4a", 0.3534, 0.1352, 0.9205], ["O", "4a", 0.3786, 0.0748, 0.442], ["Cl", "4a", 0.3639, 0.3243, 0.193]], "relaxed_in": "r²SCAN+U (U = 1 eV on Ce)", "starting_structure": "a measured one from the Crystallography Open Database"}, "values": {"highest_mode_slope_cm-1_per_GPa": 0.2, "highest_mode_gruneisen_parameter": 0.01, "least_gruneisen_parameter_of_modes_from_50_cm-1": -0.13, "modes": [{"frequency_cm-1": 73, "symmetry": "A″", "allowed_in": "Raman and infrared", "gruneisen_parameter": 0.5, "slope_cm-1_per_GPa": 0.5, "kinetic_energy_and_motion": "O 42%, Ce 33%"}, {"frequency_cm-1": 78, "symmetry": "A′", "allowed_in": "Raman and infrared", "gruneisen_parameter": 1.3, "slope_cm-1_per_GPa": 1.3, "kinetic_energy_and_motion": "Ce 48%, O 36%"}, {"frequency_cm-1": 104, "symmetry": "A″", "allowed_in": "Raman and infrared", "gruneisen_parameter": 1.8, "slope_cm-1_per_GPa": 2.4, "kinetic_energy_and_motion": "Ce 44%, Cl 38%, O 15%"}, {"frequency_cm-1": 112, "symmetry": "A′", "allowed_in": "Raman and infrared", "gruneisen_parameter": 1.4, "slope_cm-1_per_GPa": 1.9, "kinetic_energy_and_motion": "Cl 74%"}, {"frequency_cm-1": 115, "symmetry": "A″", "allowed_in": "Raman and infrared", "gruneisen_parameter": 2.1, "slope_cm-1_per_GPa": 3.0, "kinetic_energy_and_motion": "Cl 43%, O 34%"}, {"frequency_cm-1": 122, "symmetry": "A′", "allowed_in": "Raman and infrared", "gruneisen_parameter": 1.0, "slope_cm-1_per_GPa": 1.6, "kinetic_energy_and_motion": "O 47%, Ce 30%, Cl 15%"}, {"frequency_cm-1": 135, "symmetry": "A′", "allowed_in": "Raman and infrared", "gruneisen_parameter": 1.9, "slope_cm-1_per_GPa": 3.2, "kinetic_energy_and_motion": "O 47%, Ce 33%"}, {"frequency_cm-1": 144, "symmetry": "A″", "allowed_in": "Raman and infrared", "gruneisen_parameter": 1.0, "slope_cm-1_per_GPa": 1.8, "kinetic_energy_and_motion": "Ce 68%, Cl 17%"}, {"frequency_cm-1": 149, "symmetry": "A′", "allowed_in": "Raman and infrared", "gruneisen_parameter": 1.2, "slope_cm-1_per_GPa": 2.2, "kinetic_energy_and_motion": "O 49%, Ce 39%"}, {"frequency_cm-1": 149, "symmetry": "A″", "allowed_in": "Raman and infrared", "gruneisen_parameter": 0.6, "slope_cm-1_per_GPa": 1.1, "kinetic_energy_and_motion": "O 61%, Ce 23%"}, {"frequency_cm-1": 154, "symmetry": "A′", "allowed_in": "Raman and infrared", "gruneisen_parameter": 1.4, "slope_cm-1_per_GPa": 2.8, "kinetic_energy_and_motion": "O 44%, Ce 32%, Cl 15%"}, {"frequency_cm-1": 155, "symmetry": "A″", "allowed_in": "Raman and infrared", "gruneisen_parameter": 0.5, "slope_cm-1_per_GPa": 1.0, "kinetic_energy_and_motion": "O 62%, Cl 18%, B 17%"}, {"frequency_cm-1": 161, "symmetry": "A′", "allowed_in": "Raman and infrared", "gruneisen_parameter": 0.8, "slope_cm-1_per_GPa": 1.6, "kinetic_energy_and_motion": "O 47%, Cl 42%"}, {"frequency_cm-1": 162, "symmetry": "A″", "allowed_in": "Raman and infrared", "gruneisen_parameter": 1.1, "slope_cm-1_per_GPa": 2.3, "kinetic_energy_and_motion": "O 77%"}, {"frequency_cm-1": 165, "symmetry": "A″", "allowed_in": "Raman and infrared", "gruneisen_parameter": 1.3, "slope_cm-1_per_GPa": 2.6, "kinetic_energy_and_motion": "O 53%, Ce 35%"}, {"frequency_cm-1": 179, "symmetry": "A″", "allowed_in": "Raman and infrared", "gruneisen_parameter": 1.58, "slope_cm-1_per_GPa": 3.5, "kinetic_energy_and_motion": "Cl 56%, O 20%, Ce 18%"}, {"frequency_cm-1": 187, "symmetry": "A′", "allowed_in": "Raman and infrared", "gruneisen_parameter": 0.38, "slope_cm-1_per_GPa": 0.9, "kinetic_energy_and_motion": "O 82%"}, {"frequency_cm-1": 192, "symmetry": "A′", "allowed_in": "Raman and infrared", "gruneisen_parameter": 1.33, "slope_cm-1_per_GPa": 3.2, "kinetic_energy_and_motion": "O 52%, Cl 35%"}, {"frequency_cm-1": 192, "symmetry": "A″", "allowed_in": "Raman and infrared", "gruneisen_parameter": 1.77, "slope_cm-1_per_GPa": 4.3, "kinetic_energy_and_motion": "O 64%, Cl 16%"}, {"frequency_cm-1": 210, "symmetry": "A′", "allowed_in": "Raman and infrared", "gruneisen_parameter": 1.79, "slope_cm-1_per_GPa": 4.7, "kinetic_energy_and_motion": "O 49%, Cl 40%"}, {"frequency_cm-1": 215, "symmetry": "A″", "allowed_in": "Raman and infrared", "gruneisen_parameter": 1.28, "slope_cm-1_per_GPa": 3.5, "kinetic_energy_and_motion": "O 63%, Cl 28%"}, {"frequency_cm-1": 239, "symmetry": "A″", "allowed_in": "Raman and infrared", "gruneisen_parameter": 0.97, "slope_cm-1_per_GPa": 2.9, "kinetic_energy_and_motion": "O 60%, Cl 30%"}, {"frequency_cm-1": 242, "symmetry": "A′", "allowed_in": "Raman and infrared", "gruneisen_parameter": 1.2, "slope_cm-1_per_GPa": 3.7, "kinetic_energy_and_motion": "O 57%, Cl 34%"}, {"frequency_cm-1": 261, "symmetry": "A′", "allowed_in": "Raman and infrared", "gruneisen_parameter": 0.36, "slope_cm-1_per_GPa": 1.2, "kinetic_energy_and_motion": "O 87%"}, {"frequency_cm-1": 273, "symmetry": "A″", "allowed_in": "Raman and infrared", "gruneisen_parameter": 0.59, "slope_cm-1_per_GPa": 2.0, "kinetic_energy_and_motion": "O 78%, Cl 15%"}, {"frequency_cm-1": 298, "symmetry": "A′", "allowed_in": "Raman and infrared", "gruneisen_parameter": 0.4, "slope_cm-1_per_GPa": 1.5, "kinetic_energy_and_motion": "O 75%"}, {"frequency_cm-1": 313, "symmetry": "A″", "allowed_in": "Raman and infrared", "gruneisen_parameter": 0.56, "slope_cm-1_per_GPa": 2.2, "kinetic_energy_and_motion": "O 76%"}, {"frequency_cm-1": 360, "symmetry": "A′", "allowed_in": "Raman and infrared", "gruneisen_parameter": 0.38, "slope_cm-1_per_GPa": 1.7, "kinetic_energy_and_motion": "O 90%"}, {"frequency_cm-1": 362, "symmetry": "A″", "allowed_in": "Raman and infrared", "gruneisen_parameter": 0.34, "slope_cm-1_per_GPa": 1.6, "kinetic_energy_and_motion": "O 90%"}, {"frequency_cm-1": 375, "symmetry": "A″", "allowed_in": "Raman and infrared", "gruneisen_parameter": 0.55, "slope_cm-1_per_GPa": 2.6, "kinetic_energy_and_motion": "O 87%"}, {"frequency_cm-1": 376, "symmetry": "A′", "allowed_in": "Raman and infrared", "gruneisen_parameter": 0.56, "slope_cm-1_per_GPa": 2.7, "kinetic_energy_and_motion": "O 90%"}, {"frequency_cm-1": 399, "symmetry": "A′", "allowed_in": "Raman and infrared", "gruneisen_parameter": 0.35, "slope_cm-1_per_GPa": 1.8, "kinetic_energy_and_motion": "O 73%"}, {"frequency_cm-1": 404, "symmetry": "A″", "allowed_in": "Raman and infrared", "gruneisen_parameter": 0.43, "slope_cm-1_per_GPa": 2.2, "kinetic_energy_and_motion": "O 82%"}, {"frequency_cm-1": 425, "symmetry": "A′", "allowed_in": "Raman and infrared", "gruneisen_parameter": 0.24, "slope_cm-1_per_GPa": 1.3, "kinetic_energy_and_motion": "O 53%, H 35%"}, {"frequency_cm-1": 428, "symmetry": "A″", "allowed_in": "Raman and infrared", "gruneisen_parameter": 0.12, "slope_cm-1_per_GPa": 0.6, "kinetic_energy_and_motion": "H 54%, O 38%"}, {"frequency_cm-1": 440, "symmetry": "A″", "allowed_in": "Raman and infrared", "gruneisen_parameter": 0.5, "slope_cm-1_per_GPa": 2.8, "kinetic_energy_and_motion": "O 74%, B 16%"}, {"frequency_cm-1": 440, "symmetry": "A′", "allowed_in": "Raman and infrared", "gruneisen_parameter": 0.52, "slope_cm-1_per_GPa": 2.9, "kinetic_energy_and_motion": "O 76%"}, {"frequency_cm-1": 481, "symmetry": "A″", "allowed_in": "Raman and infrared", "gruneisen_parameter": 0.34, "slope_cm-1_per_GPa": 2.0, "kinetic_energy_and_motion": "O 71%, H 15%"}, {"frequency_cm-1": 492, "symmetry": "A′", "allowed_in": "Raman and infrared", "gruneisen_parameter": 0.41, "slope_cm-1_per_GPa": 2.6, "kinetic_energy_and_motion": "O 66%, H 22%"}, {"frequency_cm-1": 510, "symmetry": "A′", "allowed_in": "Raman and infrared", "gruneisen_parameter": 0.41, "slope_cm-1_per_GPa": 2.7, "kinetic_energy_and_motion": "O 67%, H 19%"}, {"frequency_cm-1": 512, "symmetry": "A″", "allowed_in": "Raman and infrared", "gruneisen_parameter": 0.42, "slope_cm-1_per_GPa": 2.7, "kinetic_energy_and_motion": "O 76%"}, {"frequency_cm-1": 543, "symmetry": "A″", "allowed_in": "Raman and infrared", "gruneisen_parameter": 0.44, "slope_cm-1_per_GPa": 3.0, "kinetic_energy_and_motion": "O 80%"}, {"frequency_cm-1": 550, "symmetry": "A′", "allowed_in": "Raman and infrared", "gruneisen_parameter": 0.47, "slope_cm-1_per_GPa": 3.2, "kinetic_energy_and_motion": "O 83%"}, {"frequency_cm-1": 581, "symmetry": "A′", "allowed_in": "Raman and infrared", "gruneisen_parameter": 0.28, "slope_cm-1_per_GPa": 2.1, "kinetic_energy_and_motion": "O 69%, B 21%"}, {"frequency_cm-1": 585, "symmetry": "A″", "allowed_in": "Raman and infrared", "gruneisen_parameter": 0.33, "slope_cm-1_per_GPa": 2.5, "kinetic_energy_and_motion": "O 68%, B 20%"}, {"frequency_cm-1": 606, "symmetry": "A″", "allowed_in": "Raman and infrared", "gruneisen_parameter": 0.24, "slope_cm-1_per_GPa": 1.8, "kinetic_energy_and_motion": "O 51%, B 31%, H 18%"}, {"frequency_cm-1": 607, "symmetry": "A′", "allowed_in": "Raman and infrared", "gruneisen_parameter": 0.23, "slope_cm-1_per_GPa": 1.8, "kinetic_energy_and_motion": "O 57%, B 33%"}, {"frequency_cm-1": 616, "symmetry": "A″", "allowed_in": "Raman and infrared", "gruneisen_parameter": 0.32, "slope_cm-1_per_GPa": 2.5, "kinetic_energy_and_motion": "O 55%, B 28%, H 17%"}, {"frequency_cm-1": 616, "symmetry": "A′", "allowed_in": "Raman and infrared", "gruneisen_parameter": 0.3, "slope_cm-1_per_GPa": 2.3, "kinetic_energy_and_motion": "O 50%, B 28%, H 22%"}, {"frequency_cm-1": 638, "symmetry": "A′", "allowed_in": "Raman and infrared", "gruneisen_parameter": 0.11, "slope_cm-1_per_GPa": 0.9, "kinetic_energy_and_motion": "O 47%, B 39%"}, {"frequency_cm-1": 640, "symmetry": "A″", "allowed_in": "Raman and infrared", "gruneisen_parameter": 0.28, "slope_cm-1_per_GPa": 2.2, "kinetic_energy_and_motion": "O 54%, B 27%, H 18%"}, {"frequency_cm-1": 657, "symmetry": "A′", "allowed_in": "Raman and infrared", "gruneisen_parameter": 0.0, "slope_cm-1_per_GPa": 0.0, "kinetic_energy_and_motion": "B 43%, O 42%, H 15%"}, {"frequency_cm-1": 667, "symmetry": "A″", "allowed_in": "Raman and infrared", "gruneisen_parameter": 0.11, "slope_cm-1_per_GPa": 0.9, "kinetic_energy_and_motion": "O 57%, B 43%"}, {"frequency_cm-1": 668, "symmetry": "A′", "allowed_in": "Raman and infrared", "gruneisen_parameter": 0.29, "slope_cm-1_per_GPa": 2.5, "kinetic_energy_and_motion": "O 60%, B 24%, H 16%"}, {"frequency_cm-1": 674, "symmetry": "A″", "allowed_in": "Raman and infrared", "gruneisen_parameter": 0.13, "slope_cm-1_per_GPa": 1.1, "kinetic_energy_and_motion": "O 39%, B 32%, H 29%"}, {"frequency_cm-1": 725, "symmetry": "A′", "allowed_in": "Raman and infrared", "gruneisen_parameter": 0.13, "slope_cm-1_per_GPa": 1.2, "kinetic_energy_and_motion": "O 53%, B 45%"}, {"frequency_cm-1": 734, "symmetry": "A″", "allowed_in": "Raman and infrared", "gruneisen_parameter": 0.16, "slope_cm-1_per_GPa": 1.5, "kinetic_energy_and_motion": "O 53%, B 46%"}, {"frequency_cm-1": 755, "symmetry": "A″", "allowed_in": "Raman and infrared", "gruneisen_parameter": 0.38, "slope_cm-1_per_GPa": 3.6, "kinetic_energy_and_motion": "O 82%, B 16%"}, {"frequency_cm-1": 760, "symmetry": "A′", "allowed_in": "Raman and infrared", "gruneisen_parameter": 0.43, "slope_cm-1_per_GPa": 4.1, "kinetic_energy_and_motion": "O 81%, B 17%"}, {"frequency_cm-1": 806, "symmetry": "A″", "allowed_in": "Raman and infrared", "gruneisen_parameter": 0.51, "slope_cm-1_per_GPa": 5.2, "kinetic_energy_and_motion": "O 75%, B 24%; stretches B–O"}, {"frequency_cm-1": 812, "symmetry": "A′", "allowed_in": "Raman and infrared", "gruneisen_parameter": 0.52, "slope_cm-1_per_GPa": 5.3, "kinetic_energy_and_motion": "O 75%, B 24%"}, {"frequency_cm-1": 861, "symmetry": "A′", "allowed_in": "Raman and infrared", "gruneisen_parameter": 0.43, "slope_cm-1_per_GPa": 4.7, "kinetic_energy_and_motion": "O 53%, B 42%; stretches B–O"}, {"frequency_cm-1": 865, "symmetry": "A″", "allowed_in": "Raman and infrared", "gruneisen_parameter": 0.39, "slope_cm-1_per_GPa": 4.2, "kinetic_energy_and_motion": "O 50%, B 45%; stretches B–O"}, {"frequency_cm-1": 884, "symmetry": "A′", "allowed_in": "Raman and infrared", "gruneisen_parameter": 0.69, "slope_cm-1_per_GPa": 7.7, "kinetic_energy_and_motion": "B 64%, O 32%; stretches B–O"}, {"frequency_cm-1": 888, "symmetry": "A″", "allowed_in": "Raman and infrared", "gruneisen_parameter": 0.69, "slope_cm-1_per_GPa": 7.7, "kinetic_energy_and_motion": "B 60%, O 34%; stretches B–O"}, {"frequency_cm-1": 923, "symmetry": "A′", "allowed_in": "Raman and infrared", "gruneisen_parameter": 0.32, "slope_cm-1_per_GPa": 3.7, "kinetic_energy_and_motion": "O 57%, B 42%; stretches B–O"}, {"frequency_cm-1": 927, "symmetry": "A″", "allowed_in": "Raman and infrared", "gruneisen_parameter": 0.35, "slope_cm-1_per_GPa": 4.1, "kinetic_energy_and_motion": "O 63%, B 36%; stretches B–O"}, {"frequency_cm-1": 950, "symmetry": "A″", "allowed_in": "Raman and infrared", "gruneisen_parameter": 0.45, "slope_cm-1_per_GPa": 5.4, "kinetic_energy_and_motion": "B 63%, O 35%; stretches B–O"}, {"frequency_cm-1": 958, "symmetry": "A′", "allowed_in": "Raman and infrared", "gruneisen_parameter": 0.46, "slope_cm-1_per_GPa": 5.6, "kinetic_energy_and_motion": "B 62%, O 37%; stretches B–O"}, {"frequency_cm-1": 977, "symmetry": "A′", "allowed_in": "Raman and infrared", "gruneisen_parameter": 0.5, "slope_cm-1_per_GPa": 6.1, "kinetic_energy_and_motion": "B 57%, O 43%; stretches B–O"}, {"frequency_cm-1": 1004, "symmetry": "A′", "allowed_in": "Raman and infrared", "gruneisen_parameter": 0.25, "slope_cm-1_per_GPa": 3.2, "kinetic_energy_and_motion": "B 40%, O 37%, H 23%; stretches B–O"}, {"frequency_cm-1": 1004, "symmetry": "A″", "allowed_in": "Raman and infrared", "gruneisen_parameter": 0.4, "slope_cm-1_per_GPa": 5.0, "kinetic_energy_and_motion": "O 47%, B 43%; stretches B–O"}, {"frequency_cm-1": 1035, "symmetry": "A″", "allowed_in": "Raman and infrared", "gruneisen_parameter": 0.4, "slope_cm-1_per_GPa": 5.2, "kinetic_energy_and_motion": "O 51%, B 37%; stretches B–O"}, {"frequency_cm-1": 1046, "symmetry": "A′", "allowed_in": "Raman and infrared", "gruneisen_parameter": 0.4, "slope_cm-1_per_GPa": 5.2, "kinetic_energy_and_motion": "O 45%, B 40%; stretches B–O"}, {"frequency_cm-1": 1089, "symmetry": "A″", "allowed_in": "Raman and infrared", "gruneisen_parameter": 0.38, "slope_cm-1_per_GPa": 5.2, "kinetic_energy_and_motion": "B 53%, O 46%; stretches B–O"}, {"frequency_cm-1": 1093, "symmetry": "A′", "allowed_in": "Raman and infrared", "gruneisen_parameter": 0.25, "slope_cm-1_per_GPa": 3.5, "kinetic_energy_and_motion": "O 58%, B 34%; stretches B–O"}, {"frequency_cm-1": 1113, "symmetry": "A″", "allowed_in": "Raman and infrared", "gruneisen_parameter": 0.31, "slope_cm-1_per_GPa": 4.4, "kinetic_energy_and_motion": "B 49%, O 32%, H 18%; stretches B–O"}, {"frequency_cm-1": 1151, "symmetry": "A″", "allowed_in": "Raman and infrared", "gruneisen_parameter": -0.13, "slope_cm-1_per_GPa": -1.9, "kinetic_energy_and_motion": "H 67%, B 20%; turns OH groups"}, {"frequency_cm-1": 1158, "symmetry": "A′", "allowed_in": "Raman and infrared", "gruneisen_parameter": -0.11, "slope_cm-1_per_GPa": -1.5, "kinetic_energy_and_motion": "H 72%, B 17%; turns OH groups"}, {"frequency_cm-1": 1229, "symmetry": "A″", "allowed_in": "Raman and infrared", "gruneisen_parameter": 0.03, "slope_cm-1_per_GPa": 0.5, "kinetic_energy_and_motion": "H 48%, B 40%"}, {"frequency_cm-1": 1249, "symmetry": "A′", "allowed_in": "Raman and infrared", "gruneisen_parameter": 0.09, "slope_cm-1_per_GPa": 1.4, "kinetic_energy_and_motion": "B 44%, H 43%; stretches B–O"}, {"frequency_cm-1": 1299, "symmetry": "A′", "allowed_in": "Raman and infrared", "gruneisen_parameter": 0.35, "slope_cm-1_per_GPa": 5.8, "kinetic_energy_and_motion": "B 63%, O 35%; stretches B–O"}, {"frequency_cm-1": 1300, "symmetry": "A″", "allowed_in": "Raman and infrared", "gruneisen_parameter": 0.35, "slope_cm-1_per_GPa": 5.8, "kinetic_energy_and_motion": "B 61%, O 37%; stretches B–O"}, {"frequency_cm-1": 1359, "symmetry": "A′", "allowed_in": "Raman and infrared", "gruneisen_parameter": 0.31, "slope_cm-1_per_GPa": 5.3, "kinetic_energy_and_motion": "B 73%, O 26%; stretches B–O"}, {"frequency_cm-1": 1361, "symmetry": "A″", "allowed_in": "Raman and infrared", "gruneisen_parameter": 0.31, "slope_cm-1_per_GPa": 5.4, "kinetic_energy_and_motion": "B 72%, O 26%; stretches B–O"}, {"frequency_cm-1": 1388, "symmetry": "A′", "allowed_in": "Raman and infrared", "gruneisen_parameter": 0.34, "slope_cm-1_per_GPa": 5.8, "kinetic_energy_and_motion": "B 75%, O 25%; stretches B–O"}, {"frequency_cm-1": 1392, "symmetry": "A″", "allowed_in": "Raman and infrared", "gruneisen_parameter": 0.34, "slope_cm-1_per_GPa": 5.9, "kinetic_energy_and_motion": "B 74%, O 25%; stretches B–O"}, {"frequency_cm-1": 1422, "symmetry": "A′", "allowed_in": "Raman and infrared", "gruneisen_parameter": 0.26, "slope_cm-1_per_GPa": 4.6, "kinetic_energy_and_motion": "B 68%, O 31%; stretches B–O"}, {"frequency_cm-1": 1426, "symmetry": "A″", "allowed_in": "Raman and infrared", "gruneisen_parameter": 0.26, "slope_cm-1_per_GPa": 4.7, "kinetic_energy_and_motion": "B 68%, O 30%; stretches B–O"}, {"frequency_cm-1": 3625, "symmetry": "A′", "allowed_in": "Raman and infrared", "gruneisen_parameter": 0.0, "slope_cm-1_per_GPa": -0.1, "kinetic_energy_and_motion": "H 94%; stretches O–H"}, {"frequency_cm-1": 3626, "symmetry": "A″", "allowed_in": "Raman and infrared", "gruneisen_parameter": 0.0, "slope_cm-1_per_GPa": 0.0, "kinetic_energy_and_motion": "H 94%; stretches O–H"}, {"frequency_cm-1": 3646, "symmetry": "A′", "allowed_in": "Raman and infrared", "gruneisen_parameter": 0.0, "slope_cm-1_per_GPa": 0.2, "kinetic_energy_and_motion": "H 94%; stretches O–H"}, {"frequency_cm-1": 3647, "symmetry": "A″", "allowed_in": "Raman and infrared", "gruneisen_parameter": 0.01, "slope_cm-1_per_GPa": 0.2, "kinetic_energy_and_motion": "H 94%; stretches O–H"}], "bulk_modulus_GPa": 79, "percent_change_of_axes_for_1_percent_of_volume": {"a": 0.25, "b": 0.23, "c": 0.5}}, "ground_state": {"method": "r²SCAN+U", "program": "dft", "energy_above_hull_meV_per_atom": 0, "magnetic_order": "ferromagnetic", "kind_of_order_is_decided_in_this_method": false}, "notes_on_the_results": {"notes": ["A separate calculation of its harmonic spectrum, by frozen waves, found no imaginary mode at its own wavevectors.", "The remaining notes are on the crystal's structure and ground state.", "The magnetic order is undecided, since the lowest states are too close to rank with confidence."]}, "run_times": {"this_property": ["r²SCAN+U relaxation in a fixed cell, 7 runs (32 atoms, 135 k-points, spin-polarised): from 6.0 min (3 steps) to 27 min (8 steps) on 16 vCPUs (AMD EPYC), summing to 1.7 h.", "r²SCAN+U finite-difference Γ-point phonons with their ground state, 3 runs (32 atoms, 45 k-points, spin-polarised): 2.2 to 3.3 h each on 16 vCPUs (Intel Xeon), summing to 8.7 h.", "Together these used 166 vCPU-hours."]}}